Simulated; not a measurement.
{"formula": "KBH4", "space_group": "P4_2/nmc", "property": "point defect", "of": {"defect": "interstitial B"}, "method": {"name": "r²SCAN supercell at one k-point, searched from several starting structures in PBEsol, corrected for its size, and set against HSE06's band edges", "program": "VASP 6.6.1, with our DFT code for the band edges and the permittivity, and pydefect 0.10.1 for the correction"}, "notes": ["The remaining notes are on the crystal's structure and ground state.", "The gap in r²SCAN is typically 20 to 30% too narrow, by our tests."], "caution": "Some of these results are doubtful; see the notes after them.", "values": {"host_band_gap_eV": 7.4, "stable_charges": [3, 1, 0, -1], "further_charges_may_be_stable": true, "transition_levels": [{"charges": "+3/+1", "above_valence_band_eV": 1.12, "below_conduction_band_eV": 6.28}, {"charges": "+1/0", "above_valence_band_eV": 4.04, "below_conduction_band_eV": 3.36}, {"charges": "0/-1", "above_valence_band_eV": 4.84, "below_conduction_band_eV": 2.56}], "formation_energy_with_fermi_level_at_valence_band_top_eV": {"+3": -3.34, "+2": -1.91, "+1": -1.1, "0": 2.95, "-1": 7.78}, "formation_energy_with_fermi_level_in_mid_gap_eV": 2.6, "growth_for_these_energies": {"chemical_potentials_from_elements_at_0_K_eV": {"B": -0.31}, "in_equilibrium_with": ["elemental K", "solid KB₃H from our own calculations"]}, "unpaired_electrons": {"+3": 0, "+1": 0, "0": 1, "-1": 0}, "capture_of_a_carrier": {"charge_before": 0, "captures": "hole", "zero_phonon_line_eV": 4.04, "relaxation_energy_eV": 3.05, "mean_phonon_energy_meV": null, "huang_rhys_factor": null, "classical_barrier_to_nonradiative_capture_eV": null, "emission_peak_if_radiative_eV": null, "emission_width_at_300_K_eV": null}}, "structure": {"origin_choice": 2, "cell": {"a": 4.676, "c": 6.555}, "sites": [["K", "2a", 0.75, 0.25, 0.75], ["B", "2b", 0.75, 0.25, 0.25], ["H", "8g", 0.25, 0.5362, 0.6423]], "relaxed_in": "r²SCAN", "starting_structure": "a measured one, of the deuterated compound, from the Crystallography Open Database"}, "ground_state": {"method": "r²SCAN", "program": "our DFT code", "energy_above_hull_meV_per_atom": 0, "magnetic_order": "none"}, "notes_on_the_results": {"notes": ["Charges from +3 to −3 were calculated, in a supercell of 96 atoms whose images lie 11.4 Å apart. There, at one mean-value k-point, away from Γ, VASP relaxed about 37 defect structures with PBEsol, and then, with r²SCAN, the best at each charge that the defect held. A relaxation stops, often at its first step in the second functional, once it is predicted to gain under 4 meV more in the first or 8 meV in the second, and that gain is counted. One that runs out of steps may have up to 50 meV left. The size correction (after Kumagai and Oba) uses a static permittivity of 4.2 to 4.6 by axis.", "Aligned by the mean electrostatic potential, HSE06's valence-band top lies 0.56 eV below r²SCAN's, and its conduction-band bottom 0.30 eV above r²SCAN's, whose gap is 6.54 eV with the supercell's settings. Unless it is said below, a deep level stays put while those edges move, so its depth changes by that edge's shift.", "The level (+3/+1) takes more than one electron at once (negative U), and there the charge +2 lies 0.31 eV higher.", "At a charge of +3, it has 5 H at 1.26 to 1.45 Å, and 3 H atoms have moved 1.7 to 2.0 Å off their sites. At a charge of +1, it has 3 H at 1.19 to 1.32 Å, and 3 H atoms have moved 1.4 to 1.8 Å off their sites. At a charge of 0, with one unpaired electron and 77% of the atoms' spin on two B, it has 2 H at 1.21 Å, and 2 H atoms have moved 1.7 to 1.8 Å off their sites. At a charge of −1, it has 2 H at 1.23 Å, and 2 H atoms have moved 1.7 to 1.8 Å off their sites.", "By these energies the crystal can't form from H₂ at 1000 K and 1 bar (−0.71 eV for H), so the growth that needs the least of that gas is taken, whether or not it is the best. From its element at 0 K, whatever else that would form, it costs 0.31 eV less.", "At a charge of 0 the defect can capture a hole from the valence-band top, which frees 4.04 eV. The atoms then move, and give 3.05 eV to phonons, so the emission peaks at 0.99 eV. Of that relaxation, 0.38 eV is the correction for the cell's size, mostly for the ions' polarisation beyond it. The motion and its forces are only those within the cell. By the forces that set off that motion, the phonons' mean energy is 47 meV, and so the Huang–Rhys factor is 64. That makes the band 0.90 eV wide at half its height in the cold, and 1.05 eV at 300 K. The two states' parabolas cross 0.08 eV up, which is the classical barrier to capture without light. Any error in HSE06's gap passes into these energies. The final charge also has a metastable structure, and it wasn't tested whether the atoms would pass through that. If they do, the relaxation energy includes the further fall from it, and one pair of parabolas doesn't describe the move. So the phonons' energy, the Huang–Rhys factor, the width and the barrier are in doubt. By these energies so much of what the capture frees goes to phonons that it would hardly give light, so its peak and width are only for information. The hole is taken from its band's edge, though by this method it first traps itself in this crystal, by 1.51 eV, which would lower the zero-phonon line by as much. In our tests in GaN, this method's emission peaks were 0.15 to 0.9 eV too low.", "Where this defect's charge is −2 or −3, an atom has left its site, or a carrier lies some way off, so the defect has no clear centre. The size correction's point charge is then put at whichever of several places, among the defect's parts, makes the correction largest. One point charge describes so extended a defect only roughly, so those energies and their levels are less sure.", "With the Fermi level at the valence-band top, the formation energy is 17.27 eV at a charge of −2 and 26.15 eV at −3. By these runs those charges are never stable, and in a larger cell the defect may not keep them.", "With the Fermi level less than 1.11 eV above the valence-band top its energy is below zero, so it would form until it had pushed the Fermi level back.", "The size correction reaches 3.8 eV, so the energy at a charge of +3 and +2 is less sure. By this method, the last hole at a charge of +3 is bound hardly more deeply, if at all, than one that traps itself in the perfect crystal, which gains 1.51 eV with its self-interaction avoided. So it may belong or pass to the host, and that charge may not be stable. Each charge's spin was chosen at a k-point that splits degenerate levels, and in PBEsol unless another came close there, so a higher one may be the true one. Only its likeliest places were calculated, so a lower one may have been missed. Only the nearest neighbours are listed, so longer bonds may be left out. HSE06 often makes so wide a gap too narrow, by a few tenths of an eV or, in the widest, by over 2 eV, so levels may lie further from one edge or both than is given, and one just inside the true gap may be missed. The edges' error also passes into the formation energies of charged states, and of those with a shallow or localised carrier.", "The search started with this B in the crystal's open spaces, in a bond, and sharing a site with an atom of each element, though the outermost charges may have begun only in the open spaces. Where that left a charge with several likely forms, r²SCAN relaxed each, and chose among them. A lower form that none of the starts leads to isn't ruled out."], "on_the_method": {"known_error": "This sort of defect wasn't checked systematically, but donors' levels deeper than 0.1 eV were 0.4 eV from measured ones on average, and anion vacancies' 0.6 eV; formation energies were 0.5 eV off for Schottky and Frenkel pairs, nearly all in halides, and a like calculation of neutral oxygen vacancies was 0.8 eV off."}}, "run_times": {"this_property": ["Our DFT code, r²SCAN single point (12 atoms, 64 k-points): 6 s on 4 vCPUs (AMD EPYC).", "Our DFT code, HSE06 single point with band energies (12 atoms, 32 k-points, bands at 2 k-points): 12 s on 16 vCPUs (AMD EPYC).", "Our DFT code, r²SCAN single point with band energies (12 atoms, 180 k-points, bands at 4 k-points): 8 s on 4 vCPUs (AMD EPYC).", "Our DFT code, r²SCAN DFPT Γ-point phonons, permittivity and Born charges with their ground state (12 atoms, 64 k-points, further k-points of its own for the field's response): 12 s on 16 vCPUs (AMD EPYC).", "pydefect, finite-size charge corrections, 54 runs: 2 to 5 s each on 4 vCPUs, summing to 2.4 min.", "Its runs, timed or not, include those on the perfect crystal, and any on an element, but not those behind its hull of competing phases."]}}